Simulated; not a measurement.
{"formula": "TiNbV4", "space_group": "F-43m", "property": "magnetic ground state among collinear orders", "method": {"name": "r²SCAN", "program": "dft", "known_error": "On metals with no moment on V to Ni or in an f shell in our tests, it told rightly whether a magnet has a net moment or is an antiferromagnet in 4 of 7, gave moments to 7 of 18 that have no magnetic order, and made weak magnets' moments several times too large. Its competing phases and elements may have used any of our builds. Put on one zero, their energies agreed within 0.13 meV per atom in nine of ten, but about one magnetic run in fifty ended in another state."}, "notes": ["The moments are spins alone, and a site's is that within a sphere whose radius is about 0.4 of its atom's shortest bond.", "Moments that are too large can reverse the polarisation's sign, as they do in iron.", "In our tests r²SCAN made most magnetic metals' net moments too large, a few by over half. A weak moment can be several times too large, and even a large one may not be real."], "caution": "Some of these results are doubtful; see the notes after them.", "structure": {"cell": {"a": 7.097}, "sites": [["Ti", "4a", 0, 0, 0], ["Nb", "4c", 0.25, 0.25, 0.25], ["V", "16e", 0.6252, 0.6252, 0.6252]], "relaxed_in": "r²SCAN", "starting_structure": "a calculated one from the Alexandria database"}, "values": {"magnetic_order": "ferromagnetic", "kind_of_order_is_decided_in_this_method": false, "net_moment_μB_per_formula_unit": 1.56, "magnetisation_T": 0.2, "site_moments_μB": {"Ti": 0.24, "Nb": 0.05, "V": 0.18}, "spin_polarisation_at_fermi_level_percent": -30, "list_of_orders": [{"order": "parallel spins", "energy_meV_per_magnetic_atom": 0}, {"order": "no moments", "energy_meV_per_magnetic_atom": 3.7}]}, "ground_state": {"method": "r²SCAN", "program": "dft", "energy_above_hull_meV_per_atom": 62}, "notes_on_the_results": {"notes": ["By their coarse meshes of k-points, the list's energies can be several meV off.", "The polarisation is averaged over about 0.1 eV, and is negative since it favours the minority spin.", "The magnetic order is undecided, since the lowest states are too close to rank with confidence. One of them has no moments, and the values are for another. DFT often gives a metal weak moments that the real one lacks, so this one's may not be real.", "This is the lowest state found from seven collinear starts. The list's distances and energies, per Ti or V atom, are from rougher runs with fewer k-points, on the structure relaxed from parallel spins. With the full k-points, and relaxed only where that promised a gain, the best other state lies 3.6 meV per Ti or V atom higher."]}}